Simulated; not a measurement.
{"formula": "NbFeRhIr", "space_group": "I-4m2", "property": "relaxed structure and formation energy", "method": {"name": "r²SCAN", "program": "dft", "known_error": "On magnetic metals in our tests, it missed measured formation enthalpies by 0.08 eV per atom and volumes by 2% on average. Its competing phases and elements may have used any of our builds. Put on one zero, their energies agreed within 0.13 meV per atom in nine of ten, but about one magnetic run in fifty ended in another state."}, "notes": ["A learned potential took the relaxation's first steps, and DFT finished it. No distortion of lower symmetry was looked for, except any that an order of spins or orbitals brings, so the crystal may be unstable against one.", "The values with spin–orbit coupling rest on a further run, with no atom moved and the spins started along c. All the others leave it out.", "The hull is built from a list of measured and predicted phases of these elements, in the same method. Most of those were relaxed by a learned potential and then loosely by DFT, which in a few left the potential's cell as it was.", "In our tests the cohesive energies of 22 transition metals missed by 0.4 eV per atom on average, and a compound carries its elements' errors in proportion.", "The states at the Fermi level are averaged over about 0.1 eV.", "Our list of phases has no other structure of this formula, so none was compared.", "r²SCAN puts the magnetic metals Cr, Fe and Co too low in energy beside many of their compounds, so one that has been made can seem unstable, most of all where that element is among its competing phases. In our tests, the formation energies of CoSb, Co₂P, Zr₂Co, HfCo₂, FeGe, FeSi and Cr₃Si lay about 0.1 to 0.2 eV per atom above measured ones, but those of Pt's alloys with Cr or Fe (CrPt₃, FePt, FePt₃ and Fe₃Pt) lay about as far below.", "r²SCAN can give a metal moments that are too large, or that the real one lacks, and can choose the wrong order."], "values": {"formation_energy_eV_per_atom": -0.426, "energy_above_hull_meV_per_atom": 32, "cohesive_energy_eV_per_atom": 6.34, "band_gap_eV": 0.0, "states_at_fermi_level_per_eV_per_atom": 0.46, "unenhanced_sommerfeld_coefficient_mJ_per_K2_per_mol_of_atoms": 1.07, "density_g_per_cm3": 12.71, "volume_Å3_per_atom": 14.5, "magnetic_order": "antiferromagnetic", "kind_of_order_is_decided_in_this_method": true, "net_moment_μB_per_formula_unit": 0.0, "formation_energy_with_spin_orbit_eV_per_atom": -0.423, "band_gap_with_spin_orbit_eV": 0.0, "states_at_fermi_level_with_spin_orbit_per_eV_per_atom": 0.46, "dimensions_of_bonding": 3, "is_polar": false, "nearest_neighbours_Å": {"Fe–Rh": 2.71, "Nb–Ir": 2.71, "Nb–Rh": 2.71}, "neighbours": {"Nb": "4 Rh at 2.71 Å, 4 Ir at 2.71 Å and 4 Fe at 2.81 Å [cuboctahedron]", "Fe": "4 Rh at 2.71 Å, 4 Ir at 2.71 Å and 4 Nb at 2.81 Å [cuboctahedron]", "Rh": "4 Nb at 2.71 Å, 4 Fe at 2.71 Å and 4 Ir at 2.81 Å [cuboctahedron]", "Ir": "4 Nb at 2.71 Å, 4 Fe at 2.71 Å and 4 Rh at 2.81 Å [cuboctahedron]"}, "shortest_distances_of_other_pairs_Å": {"Nb–Nb": 3.98, "Fe–Fe": 3.98, "Rh–Rh": 3.98, "Ir–Ir": 3.98}, "lowest_mixture_of_other_formulas": [{"formula": "Fe3Rh", "space_group": "P4/mmm", "share_of_atoms": 0.333, "formation_energy_eV_per_atom": -0.165, "structure_is_from": "Alexandria"}, {"formula": "NbIr", "space_group": "Cmcm", "share_of_atoms": 0.333, "formation_energy_eV_per_atom": -0.59}, {"formula": "NbRh3", "space_group": "P6_3/mmc", "share_of_atoms": 0.222, "formation_energy_eV_per_atom": -0.582, "structure_is_from": "the Materials Project"}, {"formula": "NbIr3", "space_group": "P6_3/mmc", "share_of_atoms": 0.111, "formation_energy_eV_per_atom": -0.687, "structure_is_by_analogy": true}], "energy_above_that_mixture_meV_per_atom": 32}, "structure": {"cell": {"a": 3.976, "c": 7.34}, "sites": [["Nb", "2a", 0, 0, 0], ["Fe", "2b", 0, 0, 0.5], ["Rh", "2c", 0, 0.5, 0.25], ["Ir", "2d", 0, 0.5, 0.75]], "relaxed_in": "r²SCAN", "before_relaxation": {"source": "a calculated one from the Alexandria database", "space_group": "I-4m2", "cell": {"a": 3.96, "c": 7.513}, "sites": [["Nb", "2a", 0, 0, 0], ["Fe", "2b", 0, 0, 0.5], ["Rh", "2c", 0, 0.5, 0.25], ["Ir", "2d", 0, 0.5, 0.75]]}}, "notes_on_the_results": {"notes": ["The formation energy is relative to bcc Nb, ferromagnetic bcc Fe, fcc Rh and fcc Ir.", "The NbIr₃ in the mixture lies 9 meV per atom below a measured form, which is in space group Pm-3m (COD 1538111)."]}, "run_times": {"relaxation_and_ground_state": ["The learned potential PET-OMat, first guess at the structure, which DFT may not use (4 atoms): 9 s on 4 vCPUs (Intel Xeon).", "r²SCAN single point, 8 runs: from 8 s (4 atoms, 147 k-points, spin-polarised) to 63 s (16 atoms, 200 k-points, spin-polarised, light settings) on 4 vCPUs (Intel Xeon), summing to 3.2 min.", "r²SCAN single point, 3 runs (spin-polarised): from 19 s (8 atoms, 500 k-points, light settings) to 40 s (16 atoms, 392 k-points) on 16 vCPUs (Intel Xeon), summing to 82 s.", "r²SCAN relaxation (4 atoms, 800 k-points, spin-polarised, 6 steps): 27 s on 4 vCPUs (Intel Xeon).", "r²SCAN relaxation, 3 runs (spin-polarised): from 26 s (4 atoms, 3,456 k-points, 5 steps) to 66 s (16 atoms, 392 k-points, 4 steps) on 16 vCPUs (Intel Xeon), summing to 2.0 min.", "r²SCAN single point with band energies (16 atoms, 392 k-points, bands at 99 k-points, spin-polarised): 79 s on 16 vCPUs (Intel Xeon).", "r²SCAN single point with density of states (16 atoms, 75 k-points, 600-point k-mesh for the density of states, spin-polarised): 14 s on 16 vCPUs (AMD EPYC).", "r²SCAN+SOC single point with density of states (16 atoms, 75 k-points, 600-point k-mesh for the density of states): 97 s on 16 vCPUs (Intel Xeon).", "Together these used 2.0 vCPU-hours."]}}